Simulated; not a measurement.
{"formula": "BaSrZnAs2", "space_group": "Cmc2_1", "property": "relaxed structure and formation energy", "method": {"name": "r²SCAN+rVV10", "program": "dft", "known_error": "On compounds with a large volume per atom in our tests, it missed measured formation enthalpies by 0.06 eV per atom and volumes by 1.7% on average. Its competing phases and elements may have used any of our builds. Put on one zero, their energies agreed within 0.13 meV per atom in nine of ten, but about one magnetic run in fifty ended in another state."}, "notes": ["A learned potential took the relaxation's first steps, and DFT finished it. No distortion of lower symmetry was looked for, except any that an order of spins or orbitals brings, so the crystal may be unstable against one.", "The hull is built from a list of measured and predicted phases of these elements, in the same method. Most of those were relaxed by a learned potential and then loosely by DFT, which in a few left the potential's cell as it was.", "A label such as As1 counts that element's sites, in the structure's order.", "Our list of phases has no other structure of this formula, so none was compared."], "caution": "Some of these results are doubtful; see the notes after them.", "values": {"formation_energy_eV_per_atom": -1.169, "energy_above_hull_meV_per_atom": 0, "cohesive_energy_eV_per_atom": 3.56, "band_gap_eV": 0.82, "gap_is_direct": true, "least_direct_gap_eV": 0.82, "density_g_per_cm3": 5.15, "volume_Å3_per_atom": 28.38, "magnetic_order": "none", "dimensions_of_bonding": 3, "is_polar": true, "nearest_neighbours_Å": {"Zn–As": 2.58, "Sr–As": 3.02, "Ba–As": 3.21}, "neighbours": {"Ba": "5 As (1 at 3.21, 2 at 3.26 and 2 at 3.35 Å) [distorted BaAs₅ square pyramid]", "Sr": "5 As (1 at 3.02, 2 at 3.09 and 2 at 3.15 Å) and 2 Zn at 3.20 Å [1 more As at 3.65 Å]", "Zn": "4 As (2 at 2.58 and 2 at 2.74 Å) and 2 Sr at 3.20 Å [ZnAs₄ tetrahedron, angles 102 to 117°]", "As1": "2 Zn at 2.58 Å (117° apart), 1 Sr at 3.02 Å and 3 Ba (1 at 3.21 and 2 at 3.26 Å)", "As2": "2 Zn at 2.74 Å (124° apart), 4 Sr (2 at 3.09 and 2 at 3.15 Å) and 2 Ba at 3.35 Å"}, "shortest_distances_of_other_pairs_Å": {"Ba–Zn": 3.72, "Ba–Sr": 3.84, "Sr–Sr": 3.9}, "lowest_mixture_of_other_formulas": [{"formula": "Ba2ZnAs2", "space_group": "Ibam", "share_of_atoms": 0.5, "formation_energy_eV_per_atom": -1.173, "structure_is_from": "the Materials Project"}, {"formula": "Sr2ZnAs2", "space_group": "Ibam", "share_of_atoms": 0.5, "formation_energy_eV_per_atom": -1.158, "structure_is_by_analogy": true}], "energy_above_that_mixture_meV_per_atom": -3}, "structure": {"cell": {"a": 4.407, "b": 17.105, "c": 7.53}, "sites": [["Ba", "4a", 0, 0.2059, 0], ["Sr", "4a", 0, 0.0292, 0.3151], ["Zn", "4a", 0, 0.4111, 0.1651], ["As", "4a", 0, 0.1594, 0.5867], ["As", "4a", 0, 0.4416, 0.5227]], "relaxed_in": "r²SCAN+rVV10", "before_relaxation": {"source": "a guess, made by putting other elements into another crystal's structure, and relaxing or resizing it with learned potentials", "space_group": "Cmc2_1", "cell": {"a": 4.434, "b": 17.214, "c": 7.551}, "sites": [["Ba", "4a", 0, 0.206, 0], ["Sr", "4a", 0, 0.0291, 0.3124], ["Zn", "4a", 0, 0.4113, 0.1625], ["As", "4a", 0, 0.1595, 0.5844], ["As", "4a", 0, 0.4419, 0.5177]]}}, "notes_on_the_results": {"notes": ["Through its 5 As, Ba shares edges with 2 Ba, 2 Sr and 3 Zn, and corners with 4 Ba (Ba–As–Ba 91°), 7 Sr and 4 Zn. Through its 5 As, Sr shares edges with 2 Ba, 4 Sr and 4 Zn, and corners with 7 Ba, 4 Sr (Sr–As–Sr 141°) and 2 Zn. Through its 4 As, Zn shares edges with 3 Ba and 4 Sr, and corners with 4 Ba, 2 Sr and 4 Zn (Zn–As–Zn 117 to 124°).", "The formation energy is relative to bcc Ba, fcc Sr (ferromagnetic in r²SCAN+rVV10, unlike the real metal; the moments lower that metal by about 8 meV per Sr atom), hcp Zn and grey As.", "The relaxed crystal is itself among the listed phases, one built by analogy with a form of BaSrCdAs₂.", "No moments survive from a start with parallel spins.", "The band gap is direct, at Γ.", "At its size, the gap in r²SCAN+rVV10 is typically 20 to 40% too narrow, by our tests, and can be under half the real one."]}, "run_times": {"relaxation_and_ground_state": ["The learned potential PET-MAD, first guess at the structure, which DFT may not use (10 atoms): 11 s on 4 vCPUs (AMD EPYC).", "r²SCAN+rVV10 single point, 3 runs (10 atoms): from 20 s (45 k-points, spin-polarised) to 27 s (192 k-points) on 4 vCPUs (AMD EPYC), summing to 71 s.", "r²SCAN+rVV10 relaxation (10 atoms, 60 k-points, 5 steps): 14 s on 16 vCPUs (AMD EPYC).", "r²SCAN+rVV10 single point with band energies (10 atoms, 80 k-points, bands at 83 k-points): 14 s on 16 vCPUs (AMD EPYC).", "r²SCAN+rVV10 single point with band energies (10 atoms, 80 k-points, bands at 4 k-points): 14 s on 4 vCPUs (AMD EPYC).", "Together these used 14 vCPU-minutes."]}}